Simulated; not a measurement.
{"formula": "Ba5Co5O13F", "space_group": "Cc", "property": "refractive index and optical absorption", "method": {"name": "r²SCAN+U by independent particles, moved to HSE06's gap, without excitons, local fields, phonons or spin–orbit coupling", "program": "dft", "known_error": "We have no test on magnets, and in our tests on 54 other crystals with direct gaps over 1.2 eV, it missed the refractive index measured below the gap by 3% on average."}, "notes": ["The onsets share the error of HSE06's gap. In our tests on 44 magnetic insulators of 3d metals, HSE06 missed the measured gap, mostly an edge of absorption, by 0.7 eV on average, and was usually too wide.", "Coordinates of k are in the reciprocal axes of the conventional cell.", "The remaining notes are on the crystal's structure and ground state.", "In our tests on oxides, the gap in r²SCAN with a U missed measured ones by 0.5 eV on average, and was about as often too wide as too narrow.", "r²SCAN+U can choose the wrong magnetic order, or give one to a crystal that really has none.", "With a U, an order of the d orbitals can distort a crystal far more than it really does."], "caution": "Some of these results are doubtful; see the notes after them.", "values": {"refractive_index_at_long_wavelengths": 2.25, "electronic_permittivity": 5.08, "refractive_index_at_589_nm": 2.48, "refractive_index_at_589_nm_by_polarisation": {"at 7° from a": 2.41, "along b": 2.44, "nearly perpendicular to the ab plane": 2.58}, "birefringence_at_long_wavelengths": 0.106, "birefringence_at_589_nm": 0.161, "abbe_number": null, "onset_of_direct_absorption_at_1_per_μm_eV": 2.3, "onset_above_band_gap_eV": 0.3, "onset_of_direct_absorption_at_10_per_μm_eV": 2.88, "direct_absorption_at_589_nm_per_μm": 0.077, "efficiency_of_an_ideal_solar_cell_0.5_μm_thick_by_direct_absorption_percent": 14.9}, "structure": {"cell": {"a": 5.777, "b": 9.884, "c": 24.041, "beta": 90.54}, "sites": [["Ba", "4a", 0, 0.0082, 0], ["Ba", "4a", 0.03, 0.3291, 0.6121], ["Ba", "4a", 0.0393, 0.3403, 0.3829], ["Ba", "4a", 0.0421, 0.3383, 0.2089], ["Ba", "4a", 0.0443, 0.328, 0.7844], ["Co", "4a", 0.0254, 0.3394, 0.0692], ["Co", "4a", 0.0318, 0.0068, 0.142], ["Co", "4a", 0.041, 0.3248, 0.9262], ["Co", "4a", 0.0418, 0.0062, 0.3519], ["Co", "4a", 0.0435, 0.0048, 0.2477], ["O", "4a", 0.0216, 0.1625, 0.0985], ["O", "4a", 0.031, 0.1576, 0.8961], ["O", "4a", 0.042, 0.1418, 0.6964], ["O", "4a", 0.0474, 0.1527, 0.3008], ["O", "4a", 0.106, 0.2964, 0.9968], ["O", "4a", 0.26, 0.0836, 0.5888], ["O", "4a", 0.2655, 0.0799, 0.2004], ["O", "4a", 0.269, 0.07, 0.7969], ["O", "4a", 0.2789, 0.4211, 0.0968], ["O", "4a", 0.2808, 0.0871, 0.408], ["O", "4a", 0.2821, 0.4135, 0.8977], ["O", "4a", 0.3172, 0.4184, 0.7017], ["O", "4a", 0.3205, 0.4285, 0.2951], ["F", "4a", 0.0997, 0.3626, 0.4966]], "relaxed_in": "r²SCAN+U (U = 2.3 eV on Co)", "starting_structure": "a calculated one from the Materials Project"}, "ground_state": {"method": "r²SCAN+U", "program": "dft", "energy_above_hull_meV_per_atom": 13, "magnetic_order": "antiferromagnetic", "kind_of_order_is_decided_in_this_method": false}, "notes_on_the_results": {"notes": ["Every transition is moved up by 1.08 eV, which makes the least direct gap 2.00 eV, as in HSE06. That is also its band gap.", "The transition across r²SCAN+U's least direct gap, at the zone-boundary point k = (0.5, 0.5, 0), is forbidden or nearly so: its Kane energy 2|p|²/m is under 0.01 eV. No transition at that point up to 3.0 eV higher has a mean Kane energy of 1 eV.", "The polarisations' onsets lie close together: their spread, from where one reaches 1 per μm to where all do, is 0.02 eV.", "Up to 9 eV, the mean ε₂, smoothed by 0.1 eV, has peaks of 5.3 at 3.7 eV and 4.1 at 5.3 eV.", "Light of 589 nm lies above the direct gap, so the index there is the real part of a complex one, which we haven't tested and which can change fast with the wavelength. The mean index rises by 0.2324 from 656 to 486 nm, for an Abbe number of 6.4, which doesn't count, since the crystal absorbs at or near those wavelengths.", "Sunlight (AM1.5G) offers 14.7 mA/cm² above the band gap of 2.00 eV, of which a film 500 nm thick on a mirror, with no reflection at its front, absorbs 9.6. With only the radiative loss of a perfect absorber with that gap, a film's efficiency would be 14.9%. That is as uncertain as the absorption near the edge.", "The shift exceeds the gap that it corrects, so the strength of the absorption near the edge is uncertain. Where that absorption is strong, the index is uncertain too, even at long wavelengths. In a magnet one shift for all transitions is crude, and those within an ion's own shell, which colour many such crystals, are missing.", "The remaining notes are on the crystal's structure and ground state.", "The crystal's relaxation began in space group Ama2 with 48 atoms in the primitive cell, and didn't keep that symmetry."]}, "run_times": {"this_property": ["HSE06 single point with band energies, with its SCF unconverged, 2 runs (48 atoms, 15 k-points, spin-polarised): 5.7 min (bands at 5 k-points) and 10 min (bands at 7 k-points) on 32 vCPUs.", "HSE06 single point with band energies, 2 runs (48 atoms, 15 k-points, spin-polarised): 55 min (bands at 7 k-points) and 57 min (bands at 5 k-points) on 32 vCPUs.", "PBEsol+U single point, 2 runs (48 atoms, 9 k-points, spin-polarised): 62 to 79 s each on 4 vCPUs (Intel Xeon 6975P-C).", "PBEsol+U search for the lowest filling of the orbitals (48 atoms, 9 k-points, spin-polarised, light settings): 7.5 min on 16 vCPUs (AMD EPYC).", "r²SCAN+U single point with independent-particle optics (48 atoms, 60 k-points, 465 bands, k·p interpolation between the k-points, spin-polarised): 19 min on 16 vCPUs (Intel Xeon).", "r²SCAN+U single point with independent-particle optics (48 atoms, 60 k-points, 1 k-point for the optics, 162 empty bands, spin-polarised): 43 min on 16 vCPUs (Intel Xeon).", "Together these used 87 vCPU-hours."]}}